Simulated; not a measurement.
{"material": "amorphous SiO₂/largely crystalline HfO₂ with an oxide layer of 75% Mo and 25% Pa", "family": "dipole layers between amorphous silica and largely crystalline hafnia", "design": {"dopant": "Pa", "codopant": "Mo", "share": 75}, "added_cations_1e14_per_cm2": {"Mo": 5.44, "Pa": 1.81}, "method": "Learned potentials made this structure. NEP89 quenched the two films, and PET-MAD relaxed them, and then, with every mass set to 25 u, melted the middle of the stack at 5000 K, held it at 3200 K for 4.5 ps, cooled it to 1400 K in 9 ps and then to 100 K, and relaxed it. r²SCAN at 500 eV (PAW, Γ point, dipole correction) then relaxed it for up to 12 steps, towards 0.12 eV/Å. Atoms tagged 0 stayed where the potentials put them, and those tagged 2 moved as one body. The undoped stacks' and crystalline oxides' values were calculated beforehand in the DFT code, with the same PAW files. A threshold shift is the vacuum step of a blank, which is the same stack with a layer of HfO₂, less this stack's.", "check_against_measurements": "This method missed its check: for six elements, differences between mean shifts were 0.32 V off, where 0.25 was allowed and predicting no change gives 0.44. That supports a large change's direction, and not its size. The other quantities are unchecked. No measured shift was compared for Mo. No measured shift was compared for Pa.", "limits": "There is no silicon channel, gate metal or fixed charge, and the layer was put at the interface by hand. The potentials have no explicit long-range electrostatics. PET-MAD's energies favour large dipoles more than r²SCAN's do, so it probably exaggerates differences between layers. The slab's free faces can set its gap. The melt's height is fixed by an assumed volume for each oxide, which the added thickness mostly repeats.", "note": "This is one small glass. Its step scatters from glass to glass by 0.6 to 1.2 V, depending on the layer, so only the mean of many is a prediction. A state's shares are as the DFT code divides it among the atoms, and another division would give other shares.", "zero_of_the_shifts": "The blank only adds HfO₂ to HfO₂, which should shift nothing, yet its vacuum step lies 0.26 ± 0.05 V from that of the stack with no layer, for an unknown cause. So the zero of these shifts is unsure by about that much, and those from the blank were mostly more negative than the measured ones. This layer's mean shift is negative from the blank and positive from the stack with no layer, so the calculation doesn't show which way it moves a threshold.", "threshold_shift_of_all_cells_V": {"mean": -0.238, "standard_error": 0.08, "cells": 124, "mean_from_the_stack_with_no_layer": 0.026}, "r2SCAN": {"vacuum_step_hafnia_less_silica_eV": -2.113, "slab_gap_eV": 1.653, "highest_filled_state_shares": {"Si": 0.01, "O": 0.73, "Hf": 0.0, "Mo": 0.01, "Pa": 0.25}, "lowest_empty_state_shares": {"Si": 0.01, "O": 0.4, "Hf": 0.04, "Mo": 0.55, "Pa": 0.0}, "threshold_shift_V": 0.865, "largest_force_left_eV_per_angstrom": 0.444, "dopants": {"Mo": {"effective_coordination_number": 3.88, "oxygen_bond_angstrom": 1.779, "share_of_its_oxygens_on_Si": 0.16, "share_of_its_oxygens_on_Hf": 0.44}, "Pa": {"effective_coordination_number": 4.52, "oxygen_bond_angstrom": 2.117, "share_of_its_oxygens_on_Si": 0.15, "share_of_its_oxygens_on_Hf": 0.46}}, "Si_O_Si_bridges": 45, "oxygens_on_one_Si": 6, "O_O_bonds": 0}, "structure_from_the_learned_potentials": {"cell_angstrom": [10.5, 10.5, 31.0], "elements": "Si O O O O O O Si O Si O O Si O Si Si O O O O O O O Si O Si Si Si O Si O O Si O Si O O O Si Si O O O O O O Si Si O O O O O O Si Si O O O O O Si Si O O O O Si O Si O Si Hf O O Hf O O Hf Hf Hf O O Hf O O Hf O O O O O O Hf Hf O O Hf O O O O O O O O Hf O O Hf O O Hf Hf O O Hf O O O O O O Hf O Hf O O O Hf O O O Hf Hf Hf Hf O O O O O Hf Hf O O Mo Pa O O O Mo O O O O Mo O O O O O O O Mo O Pa O Mo Mo O O O O O", "tags": "1110101010101110100110010101011000111110100101100001110011010011010000012111122211122211212122121112111211122212212212112221211112122121212122221111111111111111111111111111111", "positions_angstrom": [[7.568, 2.423, 11.036], [2.184, 0.247, 11.213], [8.002, 9.064, 20.378], [4.388, 4.452, 6.345], [4.661, 6.786, 16.095], [7.135, 4.186, 6.278], [1.421, 2.564, 11.926], [8.097, 5.47, 6.654], [9.178, 2.026, 11.137], [2.338, 1.19, 6.09], [6.638, 1.475, 10.049], [5.652, 2.505, 7.723], [5.51, 7.377, 9.913], [6.864, 6.48, 10.205], [0.271, 5.694, 11.793], [0.326, 8.301, 8.715], [8.002, 8.94, 11.958], [5.387, 7.601, 8.323], [7.51, 8.94, 7.256], [5.879, 10.379, 12.831], [1.125, 3.038, 14.964], [2.685, 3.723, 8.058], [7.8, 0.941, 7.847], [0.113, 2.818, 10.918], [9.202, 10.196, 5.701], [5.516, 1.432, 13.071], [0.176, 9.542, 6.032], [2.546, 7.347, 10.591], [9.549, 5.746, 5.953], [2.775, 1.724, 11.478], [9.641, 6.839, 11.827], [5.148, 8.707, 6.061], [6.307, 1.23, 8.494], [0.181, 9.492, 7.647], [1.68, 9.566, 12.152], [6.766, 2.282, 12.442], [9.597, 8.415, 9.766], [4.024, 6.788, 10.278], [7.316, 5.132, 9.404], [5.132, 10.328, 6.317], [0.983, 3.597, 17.662], [1.743, 5.409, 6.117], [5.978, 4.854, 8.559], [1.595, 6.091, 10.954], [0.517, 6.892, 7.924], [3.322, 2.14, 9.996], [5.062, 2.638, 15.985], [0.481, 6.482, 6.35], [0.49, 7.967, 5.565], [2.345, 2.781, 5.632], [3.814, 0.568, 5.772], [5.705, 8.728, 10.778], [1.767, 8.308, 9.515], [10.204, 4.366, 11.108], [2.765, 4.144, 6.487], [6.256, 7.944, 6.992], [7.586, 3.922, 10.422], [5.901, 7.797, 13.28], [8.501, 5.274, 8.229], [4.052, 1.793, 12.433], [6.557, 0.323, 5.655], [7.849, 10.387, 6.585], [6.377, 8.937, 12.26], [0.104, 9.282, 12.023], [1.267, 0.123, 5.46], [0.768, 2.509, 9.47], [5.297, 0.058, 7.943], [2.272, 2.344, 8.803], [1.971, 1.234, 7.673], [5.749, 4.013, 7.169], [7.004, 6.656, 6.374], [9.397, 8.384, 11.394], [9.988, 2.211, 25.105], [0.687, 8.73, 15.901], [3.608, 0.552, 18.36], [0.507, 5.649, 21.346], [1.77, 5.477, 16.166], [3.59, 3.96, 25.531], [2.148, 7.458, 24.01], [4.739, 5.708, 25.098], [5.96, 5.631, 21.433], [7.153, 2.162, 19.854], [9.377, 10.258, 18.274], [9.986, 5.71, 25.113], [5.988, 5.709, 23.513], [6.03, 0.458, 25.479], [3.318, 4.08, 20.377], [9.918, 3.918, 21.571], [8.839, 7.461, 25.54], [4.887, 0.628, 20.832], [8.842, 0.467, 25.539], [9.872, 0.32, 21.317], [8.84, 3.959, 25.535], [4.737, 9.206, 25.103], [0.636, 9.243, 21.487], [0.738, 9.204, 23.528], [4.65, 3.944, 21.853], [0.586, 2.103, 21.324], [7.092, 6.3, 15.737], [0.781, 3.962, 25.478], [7.318, 7.421, 18.085], [7.21, 3.92, 21.815], [9.755, 2.212, 19.724], [3.266, 9.207, 23.716], [6.881, 7.412, 21.881], [7.337, 5.614, 20.01], [8.475, 3.829, 19.999], [8.518, 2.212, 23.716], [0.782, 0.46, 25.478], [7.404, 7.46, 24.006], [1.93, 3.915, 21.844], [3.59, 7.458, 25.53], [9.989, 9.21, 25.115], [8.468, 0.523, 19.824], [8.517, 9.212, 23.729], [3.262, 5.709, 23.714], [8.526, 7.235, 19.697], [0.745, 2.209, 23.522], [2.081, 2.418, 19.65], [7.186, 0.574, 21.914], [0.736, 5.713, 23.526], [3.269, 2.207, 23.721], [6.031, 3.965, 25.478], [5.853, 2.268, 21.476], [3.591, 0.456, 25.534], [6.197, 9.351, 21.344], [4.723, 2.818, 19.554], [5.773, 1.779, 17.217], [1.851, 5.488, 19.715], [7.404, 0.462, 24.011], [1.932, 7.434, 21.762], [8.516, 5.712, 23.725], [6.03, 7.455, 25.474], [0.646, 5.862, 17.884], [7.401, 3.962, 24.006], [0.476, 9.254, 17.856], [4.737, 2.209, 25.11], [4.453, 8.389, 21.075], [5.991, 2.215, 23.528], [5.855, 4.975, 12.781], [0.78, 7.461, 25.488], [5.991, 9.205, 23.521], [2.152, 3.958, 24.005], [2.154, 0.458, 24.007], [9.644, 5.5, 16.547], [0.627, 5.395, 13.355], [5.938, 7.803, 16.99], [5.234, 5.91, 14.231], [3.451, 9.434, 16.089], [1.173, 0.819, 17.273], [8.248, 3.664, 15.069], [2.032, 2.227, 17.769], [5.261, 1.77, 14.648], [2.792, 7.276, 14.367], [2.627, 8.288, 11.903], [3.456, 2.66, 16.651], [2.288, 8.786, 15.047], [4.427, 5.796, 20.084], [4.747, 8.271, 18.302], [1.799, 0.47, 21.915], [6.398, 10.308, 19.074], [7.904, 3.972, 17.926], [1.473, 9.33, 19.652], [3.349, 4.413, 14.021], [8.004, 4.776, 16.311], [9.829, 5.392, 19.509], [3.172, 7.701, 19.685], [10.0, 7.574, 18.309], [5.174, 1.094, 18.823], [1.71, 4.586, 14.619], [1.994, 7.437, 17.952], [6.318, 9.177, 16.107], [5.632, 4.115, 15.892], [2.01, 10.014, 13.691], [9.954, 7.426, 21.246]]}, "structure_after_r2SCAN": {"cell_angstrom": [10.5, 10.5, 31.0], "elements": "Si O O O O O O Si O Si O O Si O Si Si O O O O O O O Si O Si Si Si O Si O O Si O Si O O O Si Si O O O O O O Si Si O O O O O O Si Si O O O O O Si Si O O O O Si O Si O Si Hf O O Hf O O Hf Hf Hf O O Hf O O Hf O O O O O O Hf Hf O O Hf O O O O O O O O Hf O O Hf O O Hf Hf O O Hf O O O O O O Hf O Hf O O O Hf O O O Hf Hf Hf Hf O O O O O Hf Hf O O Mo Pa O O O Mo O O O O Mo O O O O O O O Mo O Pa O Mo Mo O O O O O", "tags": "1110101010101110100110010101011000111110100101100001110011010011010000012111122211122211212122121112111211122212212212112221211112122121212122221111111111111111111111111111111", "positions_angstrom": [[7.656, 2.388, 10.996], [2.524, -0.012, 11.263], [8.61, 8.867, 20.4], [4.388, 4.452, 6.345], [5.422, 6.824, 16.301], [7.135, 4.186, 6.278], [1.505, 2.244, 11.927], [8.097, 5.47, 6.654], [9.246, 1.958, 11.106], [2.338, 1.19, 6.09], [6.668, 1.458, 10.045], [5.652, 2.505, 7.723], [5.536, 7.35, 9.909], [6.874, 6.437, 10.211], [0.488, 5.639, 11.892], [0.326, 8.301, 8.715], [8.139, 8.897, 11.956], [5.387, 7.601, 8.323], [7.51, 8.94, 7.256], [6.012, 10.325, 12.81], [1.718, 3.133, 14.814], [2.685, 3.723, 8.058], [7.8, 0.941, 7.847], [0.203, 2.725, 11.015], [9.202, 10.196, 5.701], [5.666, 1.38, 13.042], [0.176, 9.542, 6.032], [2.538, 7.226, 10.526], [9.549, 5.746, 5.953], [2.917, 1.536, 11.459], [9.888, 6.828, 11.925], [5.148, 8.707, 6.061], [6.307, 1.23, 8.494], [0.181, 9.492, 7.647], [1.811, 9.414, 12.201], [6.886, 2.248, 12.414], [9.645, 8.373, 9.809], [4.052, 6.757, 10.254], [7.331, 5.104, 9.395], [5.132, 10.328, 6.317], [1.765, 3.404, 17.831], [1.743, 5.409, 6.117], [5.978, 4.854, 8.559], [1.62, 5.913, 10.766], [0.517, 6.892, 7.924], [3.343, 2.02, 9.961], [5.613, 2.576, 15.972], [0.481, 6.482, 6.35], [0.49, 7.967, 5.565], [2.345, 2.781, 5.632], [3.814, 0.568, 5.772], [5.769, 8.668, 10.817], [1.784, 8.272, 9.515], [10.347, 4.226, 11.506], [2.765, 4.144, 6.487], [6.256, 7.944, 6.992], [7.677, 3.877, 10.362], [6.163, 7.759, 13.326], [8.501, 5.274, 8.229], [4.189, 1.742, 12.426], [6.557, 0.323, 5.655], [7.849, 10.387, 6.585], [6.528, 8.889, 12.254], [0.213, 9.339, 12.033], [1.267, 0.123, 5.46], [0.807, 2.595, 9.516], [5.297, 0.058, 7.943], [2.272, 2.344, 8.803], [1.971, 1.234, 7.673], [5.749, 4.013, 7.169], [7.004, 6.656, 6.374], [9.551, 8.351, 11.442], [10.843, 1.978, 25.305], [1.548, 8.428, 16.134], [4.547, 0.442, 18.392], [1.375, 5.47, 21.51], [2.539, 5.359, 16.25], [4.445, 3.727, 25.732], [3.002, 7.225, 24.21], [5.593, 5.475, 25.298], [6.843, 5.397, 21.645], [8.038, 1.99, 20.006], [10.372, 9.984, 18.551], [10.841, 5.477, 25.313], [6.843, 5.476, 23.713], [6.885, 0.225, 25.679], [4.2, 3.851, 20.578], [10.786, 3.73, 21.758], [9.693, 7.228, 25.74], [5.961, 0.282, 20.779], [9.696, 0.234, 25.74], [10.726, 0.037, 21.459], [9.694, 3.726, 25.735], [5.592, 8.973, 25.303], [1.53, 9.022, 21.671], [1.592, 8.97, 23.728], [5.519, 3.666, 22.047], [1.439, 1.89, 21.515], [7.785, 6.151, 15.856], [1.636, 3.729, 25.678], [8.238, 7.036, 18.164], [8.066, 3.665, 22.001], [10.615, 1.997, 19.931], [4.12, 8.974, 23.916], [7.778, 7.178, 22.12], [8.258, 5.436, 20.278], [9.357, 3.646, 20.18], [9.372, 1.978, 23.916], [1.636, 0.227, 25.678], [8.258, 7.227, 24.206], [2.792, 3.697, 22.037], [4.444, 7.225, 25.73], [10.844, 8.977, 25.315], [9.315, 0.302, 19.948], [9.371, 8.979, 23.929], [4.117, 5.476, 23.914], [9.379, 7.059, 19.805], [1.599, 1.976, 23.722], [2.926, 2.207, 19.851], [8.044, 0.343, 22.128], [1.591, 5.48, 23.726], [4.123, 1.974, 23.921], [6.886, 3.732, 25.678], [6.732, 1.994, 21.607], [4.445, 0.223, 25.734], [7.006, 9.094, 21.617], [5.597, 2.614, 19.733], [6.499, 1.832, 17.148], [2.752, 5.305, 19.901], [8.259, 0.228, 24.212], [2.776, 7.183, 21.969], [9.37, 5.478, 23.925], [6.884, 7.222, 25.674], [1.548, 5.667, 18.029], [8.256, 3.729, 24.206], [1.476, 9.023, 18.07], [5.592, 1.976, 25.31], [5.298, 8.087, 21.381], [6.846, 1.982, 23.728], [6.778, 4.984, 13.007], [1.635, 7.228, 25.688], [6.846, 8.972, 23.721], [3.007, 3.725, 24.205], [3.008, 0.224, 24.207], [10.473, 5.431, 16.726], [1.162, 5.548, 13.383], [6.794, 7.62, 17.158], [5.879, 5.838, 14.334], [4.14, 9.484, 15.908], [2.004, 0.607, 17.453], [8.978, 3.587, 15.341], [2.825, 2.032, 17.97], [5.548, 1.689, 14.641], [3.53, 7.154, 14.416], [2.515, 7.998, 11.951], [4.095, 2.544, 16.758], [2.956, 8.678, 15.019], [5.327, 5.548, 20.295], [5.75, 8.088, 18.64], [2.662, 0.269, 22.115], [7.479, 10.383, 18.675], [8.675, 3.915, 18.13], [2.468, 9.082, 19.881], [3.912, 4.468, 13.891], [8.826, 4.753, 16.538], [10.718, 5.191, 19.68], [4.104, 7.438, 19.882], [10.946, 7.379, 18.53], [6.144, 1.016, 18.77], [2.316, 4.687, 14.583], [2.948, 7.228, 18.145], [7.204, 8.986, 16.281], [6.104, 4.062, 15.832], [2.233, 9.808, 13.734], [10.798, 7.274, 21.386]]}, "run_times": ["melt and quench of 2 cells with the learned potential PET-MAD, 64 runs (175 atoms): 2,319 to 5,600 s each on 4 vCPUs (AMD EPYC, Intel Xeon).", "r²SCAN relaxation, 127 runs (175 atoms): 278 to 2,631 s each on 16 vCPUs (AMD EPYC, Intel Xeon).", "HSE06 single point, 4 runs (175 atoms): 526 to 1,227 s each on 16 vCPUs (AMD EPYC, Intel Xeon)."]}